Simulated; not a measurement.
{"formula": "Zn2(TeO3)Br2", "space_group": "Pccn", "property": "a calculation that gave no result", "of": {"calculation": "a search for hops corrected by DFT", "settings": {"ion": "Br", "by": "interstitial", "charge": 0, "directions": 1}}, "method": {"name": "a search for hops corrected by DFT, for the crystal as relaxed in r²SCAN+rVV10", "program": "UPET 0.3.1, and the DFT code"}, "notes": ["The remaining notes are on the crystal's structure and ground state.", "The gap in r²SCAN+rVV10 is typically 20 to 30% too narrow, by our tests.", "With spin–orbit coupling a gap in r²SCAN+rVV10 is usually too narrow, so it needn't be nearer the real one than the gap without."], "caution": "The crystal's structure or ground state is in some doubt; see the notes after the results.", "structure": {"cell": {"a": 10.487, "b": 15.97, "c": 7.647}, "sites": [["Zn", "8e", 0.0089, 0.1078, 0.1591], ["Zn", "8e", 0.2361, 0.0237, 0.3998], ["Te", "8e", 0.0286, 0.0945, 0.7104], ["Br", "8e", 0.0877, 0.2122, 0.3471], ["Br", "8e", 0.2078, 0.6287, 0.4423], ["O", "8e", 0.0575, 0.0108, 0.3065], ["O", "8e", 0.0893, 0.0778, 0.94], ["O", "8e", 0.1895, 0.0535, 0.6447]], "relaxed_in": "r²SCAN+rVV10", "starting_structure": "a measured one from the Crystallography Open Database"}, "ground_state": {"method": "r²SCAN+rVV10", "program": "dft", "energy_above_hull_meV_per_atom": 0, "magnetic_order": "none"}, "notes_on_the_results": {"notes": ["No barrier is given for interstitial Br in a neutral cell, since DFT moves the saddle's atoms so far from the learned potential's places that it may be another one. The search ran in the learned potential PET-MAD, in a supercell of 128 atoms that repeats every 13.0 Å, with the crystal's lattice held. The supercell is neutral, but its interstitial may pass charge to the crystal's bands, and a real one may be charged. As the potential relaxes it in this supercell, without DFT, the interstitial can rest in several forms. Form A is spread out, with 3 Br atoms off their sites in place of 2, whose sites span 3.61 Å. Form B, which is 0.07 eV higher, is at (0.25, 0.25, 0.34), with 6 O at 3.37 to 3.91 Å, 2 Te at 3.69 Å, 6 Zn at 3.70 to 4.20 Å and 2 Br at 2.57 Å. Form C, which is 0.33 eV higher, is a pair of Br atoms 2.48 Å apart that share one Br2 site. Form D, which is 0.42 eV higher, is at (0.75, 0.25, 0.05), with 2 Br at 2.51 Å. Form E, which is 0.43 eV higher, is at (0.10, 0.68, 0.29), with 1 Zn at 2.64 Å, 2 O at 3.38 to 3.46 Å and 2 Br at 2.45 to 2.83 Å (1 atom of Zn has moved 1.1 Å). Form F is 0.46 eV higher, G is 0.54 eV higher and H is 0.65 eV higher. In r²SCAN+rVV10, form B is the lowest, and form A is 0.04 eV higher. Energies are counted from the interstitial's lowest form, and the potential's values, in the same supercell, are in brackets. Those values, all of the potential's other figures below and the lengths of the hops come from structures that the potential relaxed and DFT didn't. The potential's figures are counted from its own lowest form, which it puts 0.07 eV below the one that is lowest in r²SCAN+rVV10. The interstitial's hops calculated in r²SCAN+rVV10 are one from form B to form A, in which 3 atoms move together, by 1.64, 1.13 and 0.91 Å, with its saddle at 0.04 eV (0.37); one from form B to form A, in which 3 atoms move together, by 3.18, 1.64 and 0.91 Å, at 0.47 eV (0.43). The potential's own energies, on structures that it relaxed and DFT didn't, give 0.43 eV in this supercell. DFT has no energy for the saddle that limits the path, so none of its figures counts as a value. For such a defect a potential can be much farther from DFT than for a simple ion in a salt. In the supercell the potential has 0.43 eV for the saddle that limits its own easiest path, and on the same structures, with no atom moved, a second potential, PET-OMat, has 0.37 eV.", "The remaining notes are on the crystal's structure and ground state.", "The ground state's band edges weren't searched for again with spin–orbit coupling, so its gap with that may be too wide."]}, "run_times": {"this_calculation": ["The learned potential PET-MAD, relaxations and nudged elastic bands for an interstitial's hops, then single points of the smaller cell in PET-OMat (129 atoms, at least 42 paths, minima and saddles relaxed again with 257 atoms): 4.5 h on 16 vCPUs (Intel Xeon).", "The learned potential PET-MAD, finite-difference Hessian to precondition DFT's steps, 4 runs (129 atoms): 3.1 to 3.2 min each on 4 vCPUs (AMD EPYC), summing to 13 min.", "r²SCAN+rVV10 single point, 26 runs (129 atoms, 1 k-point, spin-polarised): 49 s to 1.8 min each on 16 vCPUs (Intel Xeon), summing to 29 min.", "Together these used 81 vCPU-hours."]}}